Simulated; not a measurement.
{"formula": "Sr2CoCuSn4", "space_group": "Amm2", "property": "relaxed structure and formation energy", "method": {"name": "r²SCAN", "program": "dft", "known_error": "On magnetic metals in our tests, it missed measured formation enthalpies by 0.08 eV per atom and volumes by 2% on average. Its competing phases and elements may have used any of our builds. Put on one zero, their energies agreed within 0.13 meV per atom in nine of ten, but about one magnetic run in fifty ended in another state."}, "notes": ["A learned potential took the relaxation's first steps, and DFT finished it. No distortion of lower symmetry was looked for, except any that an order of spins or orbitals brings, so the crystal may be unstable against one.", "The values with spin–orbit coupling rest on a further run, with no atom moved and the spins started along c. All the others leave it out.", "The hull is built from a list of measured and predicted phases of these elements, in the same method. Most of those were relaxed by a learned potential and then loosely by DFT, which in a few left the potential's cell as it was.", "In our tests the cohesive energies of 22 transition metals missed by 0.4 eV per atom on average, and a compound carries its elements' errors in proportion.", "The states at the Fermi level are averaged over about 0.1 eV.", "A label such as Sr1 counts that element's sites, in the structure's order.", "Our list of phases has no other structure of this formula, so none was compared.", "r²SCAN puts the magnetic metals Cr, Fe and Co too low in energy beside many of their compounds, so one that has been made can seem unstable, most of all where that element is among its competing phases. In our tests, the formation energies of CoSb, Co₂P, Zr₂Co, HfCo₂, FeGe, FeSi and Cr₃Si lay about 0.1 to 0.2 eV per atom above measured ones, but those of Pt's alloys with Cr or Fe (CrPt₃, FePt, FePt₃ and Fe₃Pt) lay about as far below. r²SCAN puts grey tin, the reference for Sn, about 0.1 eV per atom too far below white tin, the metal (against the real difference in Mehl et al., arXiv:2010.07168). So a metal's formation energy can be about 0.1 eV too high for each Sn atom, as our fit to measured intermetallics also finds, with a wide scatter. That changes its energy above the hull only where elemental Sn is a competing phase.", "r²SCAN can give a metal moments that are too large, or that the real one lacks, and can choose the wrong order."], "structure": {"cell": {"a": 4.537, "b": 4.625, "c": 19.245}, "sites": [["Sr", "2a", 0, 0, 0], ["Sr", "2b", 0.5, 0, 0.2174], ["Co", "2a", 0, 0, 0.7882], ["Cu", "2b", 0.5, 0, 0.4328], ["Sn", "2a", 0, 0, 0.3579], ["Sn", "2a", 0, 0, 0.6545], ["Sn", "2b", 0.5, 0, 0.5661], ["Sn", "2b", 0.5, 0, 0.8574]], "relaxed_in": "r²SCAN", "before_relaxation": {"source": "a calculated one from the Open Quantum Materials Database", "space_group": "Amm2", "cell": {"a": 4.575, "b": 4.673, "c": 19.017}, "sites": [["Sr", "2a", 0, 0, 0], ["Sr", "2b", 0.5, 0, 0.219], ["Co", "2a", 0, 0, 0.7944], ["Cu", "2b", 0.5, 0, 0.4349], ["Sn", "2a", 0, 0, 0.3578], ["Sn", "2a", 0, 0, 0.6626], ["Sn", "2b", 0.5, 0, 0.5701], ["Sn", "2b", 0.5, 0, 0.8565]]}}, "values": {"formation_energy_eV_per_atom": -0.403, "energy_above_hull_meV_per_atom": 56, "cohesive_energy_eV_per_atom": 3.56, "band_gap_eV": 0.0, "states_at_fermi_level_per_eV_per_atom": 0.4, "unenhanced_sommerfeld_coefficient_mJ_per_K2_per_mol_of_atoms": 0.95, "density_g_per_cm3": 6.35, "volume_Å3_per_atom": 25.24, "magnetic_order": "antiferromagnetic", "kind_of_order_is_decided_in_this_method": true, "net_moment_μB_per_formula_unit": 0.0, "formation_energy_with_spin_orbit_eV_per_atom": -0.404, "band_gap_with_spin_orbit_eV": 0.0, "states_at_fermi_level_with_spin_orbit_per_eV_per_atom": 0.4, "dimensions_of_bonding": 3, "is_polar": true, "nearest_neighbours_Å": {"Co–Sn": 2.57, "Cu–Sn": 2.57, "Sr–Sn": 3.46}, "neighbours": {"Sr1": "10 Sn at 3.48 to 3.77 Å and 4 Cu at 3.49 Å", "Sr2": "10 Sn at 3.46 to 3.72 Å and 4 Co at 3.51 Å", "Co": "5 Sn (1 at 2.57, 2 at 2.63 and 2 at 2.67 Å) and 4 Sr at 3.51 Å", "Cu": "5 Sn (1 at 2.57, 2 at 2.69 and 2 at 2.73 Å) and 4 Sr at 3.49 Å", "Sn1 and Sn4": "2 Co at 2.63 to 2.67 Å, 2 Cu at 2.69 to 2.73 Å, 4 Sn at 3.24 Å and 4 Sr at 3.53 to 3.58 Å [distorted cuboctahedron]", "Sn2": "1 Co at 2.57 Å, 2 Sn at 2.84 Å and 6 Sr (4 at 3.46 and 2 at 3.77 Å)", "Sn3": "1 Cu at 2.57 Å, 2 Sn at 2.84 Å and 6 Sr (4 at 3.48 and 2 at 3.72 Å)"}, "lowest_mixture_of_other_formulas": [{"formula": "SrCuSn2", "space_group": "Cmcm", "share_of_atoms": 0.5, "formation_energy_eV_per_atom": -0.466, "structure_is_from": "the Materials Project"}, {"formula": "SrSn2", "space_group": "P6_3mc", "share_of_atoms": 0.375, "formation_energy_eV_per_atom": -0.604, "structure_is_by_analogy": true}, {"formula": "Co", "share_of_atoms": 0.125}], "energy_above_that_mixture_meV_per_atom": 56}, "notes_on_the_results": {"notes": ["The formation energy is relative to fcc Sr (ferromagnetic in r²SCAN, unlike the real metal; the moments lower that metal by about 8 meV per Sr atom), ferromagnetic fcc Co (lower in r²SCAN than its usual form), fcc Cu and grey Sn."]}, "run_times": {"relaxation_and_ground_state": ["The learned potential PET-OMat, first guess at the structure, which DFT may not use (8 atoms): 13 s on 4 vCPUs (AMD EPYC).", "r²SCAN single point, 5 runs (8 atoms): from 18 s (160 k-points, light settings) to 40 s (196 k-points, spin-polarised, light settings) on 4 vCPUs (AMD EPYC), summing to 2.5 min.", "r²SCAN single point, 9 runs (spin-polarised): from 23 s (16 atoms, 80 k-points, light settings) to 82 s (16 atoms, 240 k-points) on 16 vCPUs, summing to 5.3 min.", "r²SCAN relaxation, 2 runs (spin-polarised): 49 s (8 atoms, 196 k-points, 10 steps) and 78 s (16 atoms, 96 k-points, 6 steps) on 16 vCPUs (AMD EPYC).", "r²SCAN single point with band energies (16 atoms, 240 k-points, bands at 202 k-points, spin-polarised): 2.9 min on 16 vCPUs (AMD EPYC).", "r²SCAN single point with density of states (16 atoms, 48 k-points, 384-point k-mesh for the density of states, spin-polarised): 64 s on 16 vCPUs (AMD EPYC).", "r²SCAN+SOC single point with density of states (16 atoms, 48 k-points, 384-point k-mesh for the density of states): 1.7 min on 16 vCPUs (AMD EPYC).", "Together these used 3.7 vCPU-hours."]}}